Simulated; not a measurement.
{"formula": "Ca2Pt2As", "space_group": "Immm", "property": "orbital make-up of the electronic states", "method": {"name": "r²SCAN, with Löwdin's projections of the states", "program": "our DFT code", "known_error": "In our tests on 61 crystals, our DFT code and VASP agreed within 0.05 eV on a centre and 1 point on a share nine times in ten, but another choice of orbitals often changes a share by 10 to 60% of itself, and typically moves a centre by 0.1 eV, or by 0.3 for an early metal's d and 0.7 for a metal's p."}, "notes": ["Our DFT code projects the states on free atoms' orbitals, made orthogonal by Löwdin's method, and our own script averages over energy, so counts and shares are approximate.", "A shell's centre is the mean energy of the middle 80% of its filled states, over all its element's atoms, and its marks are the means around their 10% and 90% points. Its count includes its share of the bonds, so a formally empty shell has one too.", "Energies are from the Fermi level, and states are counted down to −12 eV, or −17 for As 4s and As 4p. A shell may have gaps between its marks, so its centre is a mean and needn't be a level. Weight in a distant band can pull a mark far out, and the centre too.", "Densities of states are of both spins, and are converged to about 5%, except beside narrow peaks and in dips. Those at the Fermi level are averaged over about 0.1 eV, so beside a steep edge they take in its tail.", "The rest of the states lies in shells that aren't named, such as most elements' outer s, or in no orbital, as between the atoms. Most metals' empty p shells aren't projected on, so their neighbours' counts and shares take in part of that weight.", "The empty d shell of Ca is projected on for the shares, and not for the counts.", "The d shell of Ca is wide enough to take in part of the neighbours' states, so its weight at the Fermi level can be too high.", "These states are calculated without spin–orbit coupling, which would split Pt 5d."], "values": {"filled_shells": {"Pt 5d": {"electrons_per_atom": 9.3, "centre_eV": -3.31, "lower_mark_eV": -5.0, "upper_mark_eV": -1.6}, "As 4s": {"electrons_per_atom": 1.8, "centre_eV": -11.32, "lower_mark_eV": -12.1, "upper_mark_eV": -4.1}, "As 4p": {"electrons_per_atom": 4.2, "centre_eV": -3.59, "lower_mark_eV": -6.3, "upper_mark_eV": -0.7}}, "states_at_the_fermi_level_per_eV_per_atom": 0.16, "mean_states_per_eV_per_atom_in_ranges_from_the_fermi_level": {"−1.5 to 0 eV": 0.48, "−0.3 to 0 eV": 0.16, "0 to 0.3 eV": 0.13, "0 to 1.5 eV": 0.39}, "shares_at_the_fermi_level_percent": {"Pt 5d": 29, "Ca 3d": 24, "As 4p": 21, "As 4s": 7, "the rest": 19}, "states_at_the_fermi_level_per_eV_per_atom_of_its_element": {"Ca 3d": 0.095, "Pt 5d": 0.12, "As 4s": 0.052, "As 4p": 0.17}}, "structure": {"cell": {"a": 4.388, "b": 5.517, "c": 8.612}, "sites": [["Ca", "4i", 0, 0, 0.3056], ["Pt", "4g", 0, 0.2571, 0], ["As", "2b", 0, 0.5, 0.5]], "relaxed_in": "r²SCAN", "starting_structure": "a calculated one from the Alexandria database"}, "ground_state": {"method": "r²SCAN", "program": "our DFT code", "energy_above_hull_meV_per_atom": 79, "magnetic_order": "none"}, "notes_on_the_results": {"notes": ["Within 1.5 eV of the Fermi level the density of states, per eV and atom and averaged over about 0.1 eV, is highest (0.76) at the lower end of that range. Within 1.5 eV of the Fermi level it is lowest (0.12) at +0.20 eV."]}, "run_times": {"this_property": ["Our DFT code, r²SCAN single point with density of states, 2 runs (5 atoms, 9×9×9 k-mesh, 17×17×17 k-mesh for the density of states): 19 s each on 16 vCPUs (AMD EPYC).", "Of these, the runs added for the analysis of the shells (methods run: r²SCAN) used 5.1 vCPU-minutes.", "Of these, the runs added for the analysis of the Fermi level (methods run: r²SCAN) used 5.1 vCPU-minutes.", "A calculation may also rest on runs that weren't added for it."]}}